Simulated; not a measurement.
{"formula": "BaBeF4", "space_group": "Pnma", "property": "spin–orbit splittings at the band edges", "method": {"name": "r²SCAN with spin–orbit coupling", "program": "dft", "known_error": "In our tests on 11 semiconductors with no atom heavier than tellurium, r²SCAN's split-off energies were typically 5% under the measured ones (in Carrier and Wei, arXiv:cond-mat/0403409), while its gaps are usually too narrow, and its spin splittings have had only one test against measurement (Sakano et al., arXiv:1205.3005)."}, "notes": ["The bands, and so the gap, were made self-consistent with spin–orbit coupling, with no atom moved.", "The crystal has an inversion, which with time reversal keeps every level twofold, so no band's spins are split.", "Coordinates of k are in the reciprocal axes of the conventional cell.", "The remaining notes are on the crystal's structure and ground state.", "The gap of a halide in r²SCAN is typically 25 to 35% too narrow, by our tests."], "values": {"r²SCAN_gap_without_the_coupling_eV": 8.7, "r²SCAN_gap_with_the_coupling_eV": 8.7, "valence_top_at": "near k = (0, 0, 0.33)", "conduction_bottom_at": "Γ", "valence_spin_splitting_meV": 0, "valence_spin_splitting_coefficient_α_eV_Å": 0, "conduction_spin_splitting_meV": 0, "conduction_spin_splitting_coefficient_α_eV_Å": 0}, "structure": {"cell": {"a": 8.874, "b": 5.261, "c": 7.042}, "sites": [["Ba", "4c", 0.1874, 0.25, 0.1544], ["Be", "4c", 0.0539, 0.25, 0.6937], ["F", "4c", 0.1738, 0.25, 0.5361], ["F", "4c", 0.389, 0.25, 0.8715], ["F", "8d", 0.08, 0.0121, 0.8211]], "relaxed_in": "r²SCAN", "starting_structure": "a measured one from the Crystallography Open Database"}, "ground_state": {"method": "r²SCAN", "program": "dft", "energy_above_hull_meV_per_atom": 0, "magnetic_order": "none"}, "notes_on_the_results": {"notes": ["Without the coupling, neither edge is a threefold level that lies clear of the other bands, so no split-off energy is given."]}, "run_times": {"this_property": ["r²SCAN+SOC single point with band energies (24 atoms, 36 k-points, with a search for the band edges over many further k-points): 17 s on 16 vCPUs (AMD EPYC)."]}}